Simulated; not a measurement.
{"formula": "Ge8Se7S", "space_group": "P-1", "property": "point defect", "of": {"defect": "N on S's site"}, "method": {"name": "HSE06 supercell at one k-point, with the atoms relaxed from where r²SCAN+rVV10 left them after a search in PBEsol, and corrected for its size, with r²SCAN+rVV10's changes of energy in a larger supercell of 192 atoms", "program": "VASP 6.6.1, with our DFT code for the band gap and the permittivities, and pydefect 0.10.1 for the correction", "known_error": "Only two deep acceptors' levels were checked, which were 0.06 and 0.13 eV deeper than measured; it binds localised holes less deeply than our study in r²SCAN, by up to 2 eV in the widest gaps; those tests had no larger supercell and no relaxation in the hybrid."}, "notes": ["Charges from +1 to −1 were calculated, in a supercell of 96 atoms whose images lie 12.4 Å apart. There, at one mean-value k-point, away from Γ, VASP relaxed 16 defect structures with PBEsol, and then, with r²SCAN+rVV10, the best at each charge that the defect held. A relaxation stops, often at its first step in the second functional, once it is predicted to gain under 4 meV more in the first or 8 meV in the second, and that gain is counted. One that runs out of steps may have up to 50 meV left. The size correction (after Kumagai and Oba) uses a static permittivity of 17 to 22 by axis.", "Only the nearest neighbours are listed, so longer bonds may be left out."], "caution": "The crystal's structure or ground state is in some doubt; see the notes after the results.", "values": {"host_band_gap_eV": 1.42, "stable_charges": [0, -1], "further_charges_may_be_stable": true, "transition_levels": [{"charges": "0/-1", "above_valence_band_eV": 0.18, "below_conduction_band_eV": 1.24}], "capture_of_a_carrier": {"charge_before": 0, "captures": "electron", "zero_phonon_line_eV": 1.24, "relaxation_energy_eV": 0.31, "mean_phonon_energy_meV": 36, "huang_rhys_factor": 8.6, "classical_barrier_to_nonradiative_capture_eV": 0.7, "emission_peak_if_radiative_eV": 0.93, "emission_width_at_300_K_eV": 0.32}}, "structure": {"cell": {"a": 8.805, "b": 8.805, "c": 11.539, "alpha": 73.81, "beta": 73.65, "gamma": 62.17}, "sites": [["Ge", "2i", 0.088, 0.2162, 0.1227], ["Ge", "2i", 0.0898, 0.4721, 0.6256], ["Ge", "2i", 0.1533, 0.0244, 0.8768], ["Ge", "2i", 0.1587, 0.7781, 0.3762], ["Ge", "2i", 0.3332, 0.7267, 0.6297], ["Ge", "2i", 0.3495, 0.4641, 0.1214], ["Ge", "2i", 0.4004, 0.2845, 0.8785], ["Ge", "2i", 0.409, 0.0274, 0.3754], ["Se", "2i", 0.0305, 0.5211, 0.1459], ["Se", "2i", 0.1023, 0.0964, 0.3512], ["Se", "2i", 0.1471, 0.1537, 0.6481], ["Se", "2i", 0.2808, 0.7701, 0.1469], ["Se", "2i", 0.358, 0.3437, 0.3496], ["Se", "2i", 0.3936, 0.4076, 0.6505], ["Se", "2i", 0.4698, 0.9778, 0.8529], ["S", "2i", 0.2156, 0.7361, 0.8467]], "relaxed_in": "r²SCAN+rVV10", "starting_structure": "an ordered model of a disordered alloy, made by putting other elements into a structure from the Materials Project or the Crystallography Open Database and relaxing it with the learned potential PET-OMat"}, "ground_state": {"method": "r²SCAN+rVV10", "program": "our DFT code", "energy_above_hull_meV_per_atom": 30, "magnetic_order": "none"}, "notes_on_the_results": {"notes": ["VASP then relaxed the perfect cell and four of the defect's structures in HSE06, on the same lattice but without dispersion forces. The perfect cell's atoms moved by up to 0.02 Å, which gained 0.02 eV, and the defect's structures were given the same moves beforehand. The valence-band top is the perfect cell's highest level, moved by r²SCAN's step from its k-point to the true top. The gap of 1.42 eV is HSE06's by our DFT code on r²SCAN's structure, plus the 0.01 eV by which relaxing widened it at the cell's k-point.", "With r²SCAN+rVV10, VASP also relaxed the states that are stable or nearly so in a larger supercell, of 192 atoms whose images lie 16.4 Å apart, and corrected them likewise. That changed their energies by 0.00 eV at +1, −0.06 eV at 0 and −0.01 eV at −1. HSE06 wasn't run in that cell, and its energies at those charges are given the same changes.", "As the Fermi level rises through the gap, the defect's charge goes from 0 to −1. (0/−1) lies 0.18 eV above the valence-band top and 1.24 eV below the conduction-band bottom. No positive state was found to be stable in the gap (but no starting structure put a second hole into the first one's distortion).", "Counting from the valence-band top, the study from r²SCAN+rVV10's energies, in HSE06's gap of 1.41 eV on r²SCAN's structure, has (0/−1) at 0.18 eV. That study's energy at a charge of 0 isn't plain r²SCAN's, whose self-interaction tends to spread a carrier. The trapped hole's energy is taken from its orbital, as calculated in the same structure without that carrier.", "At a charge of −1, it has 3 Ge at 1.93 Å, where S had 3 Ge at 2.43 Å, and lies 0.4 Å off the site. At a charge of 0, with one unpaired electron and 41% of the atoms' spin on one Ge and one N, it has 3 Ge at 1.88 to 1.95 Å, where S had 3 Ge at 2.43 Å, and lies 0.5 Å off the site.", "The defect's own relaxation in HSE06 gained 0.01 eV at +1, 0.07 eV at 0 and 0.02 eV at −1.", "At a charge of 0 the defect can capture an electron from the conduction-band bottom, which frees 1.24 eV. The atoms then move, by 3.0 amu^½ Å in mass-weighted distance, and give 0.31 eV to phonons, so the emission peaks at 0.93 eV. Of that relaxation, 0.05 eV is the correction for the cell's size, mostly for the ions' polarisation beyond it. The motion and its forces are only those within the cell. By the forces that set off that motion, the phonons' mean energy is 36 meV, and so the Huang–Rhys factor is 8.6. That makes the band 0.25 eV wide at half its height in the cold, and 0.32 eV at 300 K. The two states' parabolas cross 0.70 eV up, which is the classical barrier to capture without light. Any error in HSE06's gap passes into these energies. Stiff modes rule the phonons' mean energy, so the Huang–Rhys factor is a lower bound. In our one test, HSE06 put the emission of C in GaN 0.6 eV too low.", "The remaining notes are on the crystal's structure and ground state.", "At its size, the gap in r²SCAN+rVV10 is typically 20 to 40% too narrow, by our tests, and can be under half the real one."]}, "run_times": {"this_property": ["Our DFT code, r²SCAN single point, 2 runs (32 atoms): 56 s (18 k-points) and 95 s (60 k-points) on 4 vCPUs (Intel Xeon).", "Our DFT code, r²SCAN single point with band energies (32 atoms, 18 k-points, bands at 68 k-points): 4 s on one H100 GPU.", "Our DFT code, r²SCAN single point with band energies, 2 runs (32 atoms): 54 s (32 k-points, bands at 4 k-points) and 77 s (18 k-points, bands at 52 k-points) on 4 vCPUs (Intel Xeon 6975P-C).", "Our DFT code, HSE06 single point with band energies (32 atoms, 12 k-points, bands at 9 k-points): 14 min on 32 vCPUs (Intel Xeon).", "Our DFT code, r²SCAN DFPT Γ-point phonons, permittivity and Born charges with their ground state (32 atoms, 48 k-points, 100-point k-mesh for the density and further k-points of its own for the field's response): 9.6 min on 32 vCPUs (AMD EPYC).", "pydefect, finite-size charge corrections, 27 runs: 2 to 4 s each on 4 vCPUs, summing to 72 s.", "Its runs, timed or not, include those on the perfect crystal, and the semilocal search for the defect's structures."]}}